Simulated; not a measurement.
{"formula": "CoMnTe", "space_group": "F-43m", "property": "magnetocrystalline anisotropy and orbital moments", "method": {"name": "r²SCAN with spin–orbit coupling, by second variation with a local stand-in for r²SCAN's exchange–correlation kernel in the spins' response", "program": "dft", "known_error": "We haven't tested its orbital moments against measurements."}, "notes": ["Orbital moments are means over a site's atoms, within atomic spheres, in second variation, and positive where parallel to the atom's spin.", "The finest k-mesh has 729 points, with 41 empty bands and a smearing of 0.1 eV.", "The remaining notes are on the crystal's structure and ground state.", "r²SCAN can give a metal moments that are too large, or that the real one lacks, and can choose the wrong order.", "r²SCAN's large moments on Mn made several metals' volumes over 5% too large in our tests.", "r²SCAN puts the magnetic metals Cr, Fe and Co too low in energy beside many of their compounds, so this crystal's energy above the hull may be too high."], "structure": {"cell": {"a": 5.845}, "sites": [["Co", "4a", 0, 0, 0], ["Mn", "4c", 0.25, 0.25, 0.25], ["Te", "4d", 0.75, 0.75, 0.75]], "relaxed_in": "r²SCAN", "starting_structure": "a calculated one from the Materials Project"}, "values": {"anisotropy_constant_MJ_per_m3": null, "spin_magnetisation_T": 0.93, "orbital_moments_μB": {"spins along a": {"Co": -0.006, "Mn": 0.022, "Te": 0.004}}}, "ground_state": {"method": "r²SCAN", "program": "dft", "energy_above_hull_meV_per_atom": 257, "magnetic_order": "ferromagnetic"}, "notes_on_the_results": {"notes": ["Spin–orbit coupling is added to the collinear state by second variation. In r²SCAN the spin moments within atomic spheres are Co 0.18, Mn 3.75 μB.", "The crystal and its order are cubic, so to second order in the coupling no direction is favoured. The fourth-order constant that is left isn't calculated. In a metal it is usually some hundredths of a MJ/m³, but can be much more where an atom has a large orbital moment."]}, "run_times": {"this_property": ["r²SCAN single point with force-theorem magnetic anisotropy (3 atoms, 9×9×9 k-mesh, spin-polarised): 19 s on 4 vCPUs (AMD EPYC)."]}}